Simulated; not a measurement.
{"material": "amorphous SiO₂/largely crystalline HfO₂ with an oxide layer of 50% Pa and 50% Ta, at 3.6×10¹⁴ cations/cm²", "family": "thinner and thicker dipole layers between amorphous silica and largely crystalline hafnia", "design": {"dopant": "Ta", "codopant": "Pa", "share": 50, "cations": 4}, "added_cations_1e14_per_cm2": {"Pa": 1.81, "Ta": 1.81}, "method": "Learned potentials made this structure. NEP89 quenched the two films, and PET-MAD relaxed them, and then, with every mass set to 25 u, melted the middle of the stack at 5000 K, held it at 3200 K for 4.5 ps, cooled it to 1400 K in 9 ps and then to 100 K, and relaxed it. r²SCAN at 500 eV (PAW, Γ point, dipole correction) then relaxed it for up to 12 steps, towards 0.12 eV/Å. Atoms tagged 0 stayed where the potentials put them, and those tagged 2 moved as one body. The undoped stacks' and crystalline oxides' values were calculated beforehand in the DFT code, with the same PAW files. A threshold shift is the vacuum step of a blank, which is the same stack with a layer of HfO₂, less this stack's. The blank's layer has as many cations as this one. What HSE06 adds to the blank is taken from a blank with eight. No cell was tested for whether bonds still join the silica to the hafnia.", "check_against_measurements": "At this dose the method failed its check. With La, Al and Y, mean shifts from the blank were 0.165 V off, where predicting no shift gives 0.166, though the three came out in the measured order. From the stack with no layer, which wasn't the check's zero, they were 0.05 V off. The measured values were interpolated or scaled from other doses, and the other elements and quantities are unchecked at this one. No measured shift was compared for Pa. Measured with Ta alone, in other stacks: about +0.1 V from a cap of unknown dose (Sato et al., VLSI Symposium 2008).", "limits": "There is no silicon channel, gate metal or fixed charge, and the layer was put at the interface by hand. The potentials have no explicit long-range electrostatics. PET-MAD's energies favour large dipoles more than r²SCAN's do, so it probably exaggerates differences between layers. The slab's free faces can set its gap. The melt's height is fixed by an assumed volume for each oxide, which the added thickness mostly repeats.", "note": "This is one small glass. Its step scatters from glass to glass by 0.6 to 1.2 V, depending on the layer, so only the mean of many is a prediction. A state's shares are as the DFT code divides it among the atoms, and another division would give other shares.", "zero_of_the_shifts": "The blank only adds HfO₂ to HfO₂, which should shift nothing, yet its vacuum step lies 0.21 ± 0.05 V from that of the stack with no layer, for an unknown cause. So the zero of these shifts is unsure by about that much, and those from the blank were mostly more negative than the measured ones.", "threshold_shift_of_all_cells_V": {"mean": -0.216, "standard_error": 0.064, "cells": 125, "mean_from_the_stack_with_no_layer": -0.003}, "r2SCAN": {"vacuum_step_hafnia_less_silica_eV": -1.251, "slab_gap_eV": 2.839, "highest_filled_state_shares": {"O": 0.94, "Si": 0.0, "Hf": 0.06, "Ta": 0.0, "Pa": 0.0}, "lowest_empty_state_shares": {"O": 0.09, "Si": 0.0, "Hf": 0.01, "Ta": 0.0, "Pa": 0.89}, "threshold_shift_V": -0.291, "largest_force_left_eV_per_angstrom": 0.083, "dopants": {"Pa": {"effective_coordination_number": 4.96, "oxygen_bond_angstrom": 2.18, "share_of_its_oxygens_on_Si": 0.27, "share_of_its_oxygens_on_Hf": 0.73}, "Ta": {"effective_coordination_number": 5.36, "oxygen_bond_angstrom": 1.969, "share_of_its_oxygens_on_Si": 0.27, "share_of_its_oxygens_on_Hf": 0.64}}, "Si_O_Si_bridges": 43, "oxygens_on_one_Si": 11, "O_O_bonds": 0}, "structure_from_the_learned_potentials": {"cell_angstrom": [10.5, 10.5, 28.0], "elements": "O Si Si Si O O O Si O O O O O O O Si O O Si Si O O Si O O Si O O Si O Si O Si O Si O O O Si O O O O O Si Si O O O Si O O O O Si O O Si O O O O O Si O Si O Si Si Si O O O O O Hf O Hf O O Hf Hf Hf Hf Hf O O O Hf O O O O Hf O Hf O O O O O O O O O O O O O Hf O Hf Hf O Hf Hf O O O O Hf Hf O O O Hf O O Hf O Hf Hf Hf O O O Hf O O O O Hf O O O O O Ta O Pa O O Pa O Ta O O O", "tags": "11101010011010101100010010001110100001111110111101101010100001010011101011112111111121212122222122121222122212212221111121112221112222112212212111111111111111", "positions_angstrom": [[9.686, 5.59, 12.175], [5.619, 8.55, 10.115], [0.964, 6.005, 12.1], [6.634, 8.382, 7.406], [0.799, 9.966, 14.343], [3.826, 2.789, 8.721], [7.341, 5.43, 11.043], [9.465, 2.589, 8.173], [0.504, 2.255, 7.71], [7.926, 7.242, 12.814], [1.276, 8.589, 10.037], [0.215, 10.23, 7.667], [3.987, 8.888, 10.243], [9.564, 5.928, 5.986], [6.219, 8.813, 11.612], [0.152, 10.073, 6.032], [9.899, 3.877, 14.244], [5.573, 6.958, 9.973], [8.408, 1.641, 5.737], [4.251, 2.934, 7.181], [5.741, 6.997, 7.408], [6.314, 8.747, 14.304], [5.97, 5.375, 7.328], [7.142, 5.053, 6.265], [5.092, 3.928, 13.456], [5.689, 0.572, 5.999], [8.088, 7.968, 6.862], [10.138, 7.206, 8.297], [10.371, 1.458, 10.796], [0.728, 6.162, 13.791], [5.976, 5.435, 10.166], [8.391, 1.663, 7.372], [4.208, 3.084, 10.31], [6.766, 9.087, 8.848], [2.854, 0.858, 6.044], [1.548, 0.157, 5.372], [4.211, 0.313, 5.329], [1.098, 0.877, 9.886], [0.131, 7.438, 9.794], [4.648, 1.302, 13.498], [4.62, 4.649, 10.55], [0.063, 8.29, 12.788], [2.894, 2.648, 11.12], [4.683, 4.481, 6.882], [8.509, 6.458, 11.484], [2.545, 8.728, 11.096], [2.259, 0.94, 15.767], [9.298, 2.083, 9.728], [3.076, 2.492, 6.119], [5.551, 2.452, 12.825], [0.826, 6.138, 10.456], [6.43, 4.784, 8.764], [9.121, 7.549, 10.48], [9.149, 4.119, 7.777], [5.697, 5.298, 14.129], [2.651, 0.53, 7.655], [2.331, 7.357, 12.146], [9.586, 7.378, 6.763], [9.504, 0.503, 5.338], [8.792, 3.213, 5.338], [6.974, 1.133, 5.148], [5.406, 2.352, 11.169], [6.045, 9.573, 6.493], [6.396, 7.897, 12.953], [5.433, 1.809, 7.035], [8.686, 4.574, 6.283], [9.954, 0.315, 11.874], [10.103, 9.783, 13.13], [1.799, 3.124, 12.194], [1.196, 0.878, 8.288], [8.673, 9.758, 13.87], [10.424, 8.464, 5.866], [8.376, 10.406, 18.842], [7.185, 0.584, 15.875], [1.935, 6.701, 15.723], [6.908, 3.909, 18.644], [10.216, 1.357, 21.037], [3.092, 3.866, 18.593], [4.996, 8.045, 19.184], [8.443, 2.635, 19.237], [3.263, 9.505, 18.755], [8.517, 6.625, 17.506], [10.003, 9.275, 18.674], [4.999, 6.929, 17.223], [6.716, 5.136, 22.425], [9.542, 9.82, 16.545], [4.967, 9.088, 22.79], [4.973, 3.19, 19.004], [4.967, 7.72, 21.319], [2.003, 2.492, 13.671], [3.212, 3.885, 20.839], [6.716, 6.603, 21.031], [10.219, 3.885, 20.842], [10.215, 5.134, 22.428], [3.214, 1.356, 21.034], [10.221, 3.551, 18.723], [4.963, 3.838, 22.79], [1.468, 9.084, 22.791], [9.84, 1.393, 14.834], [10.215, 6.604, 21.035], [4.901, 0.104, 18.647], [1.468, 3.838, 22.802], [1.465, 1.027, 22.852], [8.466, 1.031, 22.851], [8.804, 5.01, 18.632], [8.462, 6.282, 22.849], [6.723, 3.883, 20.842], [4.967, 1.029, 22.844], [1.154, 4.995, 18.285], [4.966, 2.47, 21.318], [6.723, 9.133, 20.836], [1.771, 8.003, 14.126], [1.465, 7.719, 21.317], [1.465, 6.281, 22.849], [8.466, 7.721, 21.317], [9.121, 5.909, 14.319], [7.181, 3.262, 16.764], [3.357, 9.086, 14.457], [1.168, 10.402, 18.012], [1.605, 8.12, 19.268], [10.216, 10.381, 22.422], [1.742, 6.826, 17.675], [3.606, 5.775, 18.141], [5.5, 6.54, 13.038], [3.218, 6.605, 21.035], [6.718, 10.384, 22.421], [10.218, 9.134, 20.835], [6.692, 8.461, 17.062], [6.597, 9.555, 18.817], [8.372, 7.863, 19.166], [1.465, 2.472, 21.326], [8.468, 2.474, 21.324], [3.215, 10.381, 22.421], [8.471, 3.839, 22.801], [0.344, 2.733, 11.642], [9.799, 5.339, 16.176], [3.215, 5.133, 22.426], [6.72, 1.355, 21.031], [2.425, 9.99, 12.095], [4.968, 6.281, 22.852], [8.469, 9.088, 22.792], [2.947, 0.424, 13.87], [3.215, 9.133, 20.834], [2.677, 3.675, 16.528], [7.099, 2.227, 13.249], [1.918, 4.709, 12.323], [8.471, 7.408, 15.526], [7.744, 9.36, 15.467], [5.048, 5.871, 15.5], [1.131, 4.087, 15.353], [1.55, 2.652, 19.243], [0.011, 2.5, 16.937], [8.1, 2.495, 15.1], [6.541, 5.816, 17.923], [0.496, 0.658, 16.251], [10.332, 7.565, 17.59], [7.313, 4.958, 14.351], [3.348, 8.271, 17.243]]}, "structure_after_r2SCAN": {"cell_angstrom": [10.5, 10.5, 28.0], "elements": "O Si Si Si O O O Si O O O O O O O Si O O Si Si O O Si O O Si O O Si O Si O Si O Si O O O Si O O O O O Si Si O O O Si O O O O Si O O Si O O O O O Si O Si O Si Si Si O O O O O Hf O Hf O O Hf Hf Hf Hf Hf O O O Hf O O O O Hf O Hf O O O O O O O O O O O O O Hf O Hf Hf O Hf Hf O O O O Hf Hf O O O Hf O O Hf O Hf Hf Hf O O O Hf O O O O Hf O O O O O Ta O Pa O O Pa O Ta O O O", "tags": "11101010011010101100010010001110100001111110111101101010100001010011101011112111111121212122222122121222122212212221111121112221112222112212212111111111111111", "positions_angstrom": [[9.854, 5.771, 12.125], [5.676, 8.609, 10.107], [1.163, 6.138, 11.992], [6.634, 8.382, 7.406], [1.02, 10.172, 14.271], [3.826, 2.789, 8.721], [7.465, 5.56, 10.979], [9.465, 2.589, 8.173], [0.504, 2.255, 7.71], [8.076, 7.402, 12.763], [1.354, 8.728, 9.942], [0.215, 10.23, 7.667], [4.069, 9.002, 10.158], [9.564, 5.928, 5.986], [6.286, 8.936, 11.586], [0.152, 10.073, 6.032], [10.104, 4.13, 14.263], [5.609, 7.015, 10.004], [8.408, 1.641, 5.737], [4.251, 2.934, 7.181], [5.741, 6.997, 7.408], [6.538, 8.924, 14.293], [5.97, 5.375, 7.328], [7.142, 5.053, 6.265], [5.346, 4.097, 13.417], [5.689, 0.572, 5.999], [8.088, 7.968, 6.862], [10.138, 7.206, 8.297], [10.467, 1.57, 10.778], [1.018, 6.255, 13.694], [6.042, 5.497, 10.166], [8.391, 1.663, 7.372], [4.299, 3.14, 10.278], [6.766, 9.087, 8.848], [2.854, 0.858, 6.044], [1.548, 0.157, 5.372], [4.211, 0.313, 5.329], [1.173, 0.96, 9.874], [0.214, 7.568, 9.734], [4.841, 1.484, 13.407], [4.666, 4.719, 10.539], [0.193, 8.396, 12.866], [3.043, 2.639, 11.15], [4.683, 4.481, 6.882], [8.631, 6.592, 11.438], [2.633, 8.876, 10.991], [2.565, 1.066, 15.659], [9.338, 2.137, 9.743], [3.076, 2.492, 6.119], [5.76, 2.619, 12.736], [0.945, 6.28, 10.366], [6.43, 4.784, 8.764], [9.245, 7.724, 10.478], [9.149, 4.119, 7.777], [5.96, 5.465, 14.091], [2.651, 0.53, 7.655], [2.45, 7.505, 12.025], [9.586, 7.378, 6.763], [9.504, 0.503, 5.338], [8.792, 3.213, 5.338], [6.974, 1.133, 5.148], [5.578, 2.492, 11.09], [6.045, 9.573, 6.493], [6.555, 8.072, 12.941], [5.433, 1.809, 7.035], [8.686, 4.574, 6.283], [10.11, 0.41, 11.838], [10.294, 9.932, 13.112], [1.931, 3.245, 12.141], [1.196, 0.878, 8.288], [8.857, 9.976, 13.807], [10.424, 8.464, 5.866], [8.732, 10.758, 18.754], [7.432, 0.871, 15.751], [2.227, 6.877, 15.634], [7.312, 4.224, 18.55], [10.613, 1.711, 20.948], [3.496, 4.16, 18.468], [5.346, 8.381, 19.092], [8.843, 2.952, 19.151], [3.692, 9.768, 18.658], [8.939, 6.913, 17.437], [10.339, 9.604, 18.589], [5.387, 7.212, 17.138], [7.113, 5.49, 22.337], [9.803, 10.065, 16.464], [5.364, 9.442, 22.701], [5.37, 3.513, 18.906], [5.365, 8.074, 21.231], [2.152, 2.701, 13.647], [3.609, 4.239, 20.751], [7.113, 6.958, 20.942], [10.616, 4.239, 20.754], [10.613, 5.488, 22.34], [3.611, 1.71, 20.946], [10.618, 3.83, 18.639], [5.36, 4.193, 22.701], [1.866, 9.438, 22.703], [10.06, 1.629, 14.8], [10.612, 6.958, 20.946], [5.277, 0.436, 18.563], [1.865, 4.192, 22.713], [1.862, 1.381, 22.763], [8.863, 1.385, 22.762], [9.211, 5.309, 18.553], [8.859, 6.636, 22.76], [7.12, 4.237, 20.754], [5.364, 1.383, 22.755], [1.528, 5.268, 18.1], [5.364, 2.824, 21.23], [7.12, 9.487, 20.748], [1.987, 8.155, 14.039], [1.862, 8.073, 21.228], [1.862, 6.635, 22.76], [8.864, 8.075, 21.229], [9.379, 6.159, 14.242], [7.616, 3.532, 16.703], [3.574, 9.244, 14.26], [1.435, 10.724, 17.909], [2.026, 8.436, 19.173], [10.613, 10.735, 22.334], [2.131, 7.128, 17.599], [3.988, 6.081, 18.081], [5.676, 6.702, 13.03], [3.615, 6.959, 20.946], [7.115, 10.739, 22.333], [10.615, 9.488, 20.747], [6.97, 8.785, 17.001], [6.971, 9.898, 18.743], [8.737, 8.202, 19.066], [1.862, 2.826, 21.237], [8.865, 2.828, 21.235], [3.612, 10.735, 22.332], [8.868, 4.193, 22.712], [0.471, 2.85, 11.597], [10.162, 5.669, 16.097], [3.612, 5.488, 22.338], [7.117, 1.71, 20.943], [2.513, 10.132, 11.991], [5.365, 6.635, 22.763], [8.866, 9.442, 22.704], [3.138, 0.599, 13.739], [3.612, 9.487, 20.746], [3.052, 3.932, 16.425], [7.317, 2.417, 13.13], [2.104, 4.828, 12.099], [8.729, 7.65, 15.467], [7.978, 9.626, 15.426], [5.378, 6.044, 15.487], [1.428, 4.408, 15.349], [1.951, 2.976, 19.156], [0.438, 2.802, 16.822], [8.346, 2.76, 14.947], [6.945, 6.127, 17.836], [0.787, 0.904, 16.14], [10.73, 7.878, 17.519], [7.58, 5.136, 14.277], [3.721, 8.542, 17.112]]}, "run_times": ["melt and quench of 2 cells with the learned potential PET-MAD, 64 runs (158 atoms): 1,996 to 6,061 s each on 4 vCPUs (AMD EPYC, Intel Xeon).", "r²SCAN relaxation, 128 runs (158 atoms): 222 to 3,724 s each on 16 vCPUs (AMD EPYC, Intel Xeon).", "HSE06 single point, 4 runs (158 atoms): 370 to 707 s each on 16 vCPUs (AMD EPYC, Intel Xeon)."]}